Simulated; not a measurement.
{"formula": "Bi2CuScS5", "space_group": "Cmc2_1", "property": "relaxed structure and formation energy", "method": {"name": "r²SCAN", "program": "dft", "known_error": "On compounds other than oxides and halides in our tests, it missed measured formation enthalpies by 0.06 eV per atom and volumes by 1.6% on average. Its competing phases and elements may have used any of our builds. Put on one zero, their energies agreed within 0.13 meV per atom in nine of ten, but about one magnetic run in fifty ended in another state."}, "notes": ["A learned potential took the relaxation's first steps, and DFT finished it. No distortion of lower symmetry was looked for, except any that an order of spins or orbitals brings, so the crystal may be unstable against one.", "The values with spin–orbit coupling rest on a further run, with no atom moved. All the others leave it out. In our tests on four compounds of Pb, formation energies lay 0.12 eV per atom below measured enthalpies on average without the coupling, and 0.03 below with it.", "The hull is built from a list of measured and predicted phases of these elements, in the same method. Most of those were relaxed by a learned potential and then loosely by DFT, which in a few left the potential's cell as it was.", "In our tests the cohesive energies of 22 transition metals missed by 0.4 eV per atom on average, and a compound carries its elements' errors in proportion.", "Without spin–orbit coupling, which lowers free atoms of Tl, Pb, Bi and Po, the cohesive energy is too high.", "A label such as Bi1 counts that element's sites, in the structure's order.", "Our list of phases has no other structure of this formula, so none was compared.", "r²SCAN puts Cu's and Ag's filled d levels too high, so such a compound's gap is typically 0.6 to 1.1 eV too narrow, and can close.", "With spin–orbit coupling a gap in r²SCAN is usually too narrow, so it needn't be nearer the real one than the gap without."], "structure": {"cell": {"a": 3.858, "b": 18.015, "c": 11.898}, "sites": [["Bi", "4a", 0, 0.092, 0], ["Bi", "4a", 0, 0.1474, 0.4049], ["Cu", "4a", 0, 0.4264, 0.1854], ["Sc", "4a", 0, 0.1989, 0.7363], ["S", "4a", 0, 0.0593, 0.7858], ["S", "4a", 0, 0.2911, 0.389], ["S", "4a", 0, 0.3099, 0.0961], ["S", "4a", 0, 0.3462, 0.7497], ["S", "4a", 0, 0.4934, 0.0234]], "relaxed_in": "r²SCAN", "before_relaxation": {"source": "a calculated one from the Alexandria database", "space_group": "Cmc2_1", "cell": {"a": 3.87, "b": 18.217, "c": 12.024}, "sites": [["Bi", "4a", 0, 0.0905, 0], ["Bi", "4a", 0, 0.1506, 0.4109], ["Cu", "4a", 0, 0.425, 0.1864], ["Sc", "4a", 0, 0.1978, 0.7404], ["S", "4a", 0, 0.0589, 0.7865], ["S", "4a", 0, 0.2941, 0.3929], ["S", "4a", 0, 0.3087, 0.1001], ["S", "4a", 0, 0.3434, 0.7558], ["S", "4a", 0, 0.4912, 0.024]]}}, "values": {"formation_energy_eV_per_atom": -0.88, "energy_above_hull_meV_per_atom": 21, "cohesive_energy_eV_per_atom": 3.91, "band_gap_eV": 1.07, "gap_is_direct": true, "least_direct_gap_eV": 1.07, "density_g_per_cm3": 5.52, "volume_Å3_per_atom": 22.97, "magnetic_order": "none", "formation_energy_with_spin_orbit_eV_per_atom": -0.82, "band_gap_with_spin_orbit_eV": 0.75, "least_direct_gap_with_spin_orbit_eV": 0.75, "dimensions_of_bonding": 3, "is_polar": true, "nearest_neighbours_Å": {"Cu–S": 2.27, "Sc–S": 2.56, "Bi–S": 2.59}, "neighbours": {"Bi1 and Bi2": "5 S (3 at 2.59 to 2.67 and 2 at 3.08 to 3.15 Å) [more S from 3.48 Å]", "Cu": "4 S (1 at 2.27, 2 at 2.28 and 1 at 2.35 Å) and 2 Sc at 3.03 Å [CuS₄ tetrahedron, angles 95 to 115°]", "Sc": "6 S (2 at 2.56, 1 at 2.58 and 3 at 2.66 Å) and 2 Cu at 3.03 Å [ScS₆ octahedron, angles 84 to 98°]", "S1": "2 Cu at 2.28 Å (115° apart), 1 Sc at 2.58 Å and 1 Bi at 2.62 Å", "S2": "3 Bi (1 at 2.59 and 2 at 3.15 Å) and 2 Sc at 2.66 Å", "S3": "1 Cu at 2.35 Å, 2 Sc at 2.56 Å and 2 Bi at 3.08 Å", "S4": "1 Sc at 2.66 Å and 2 Bi at 2.67 Å", "S5": "1 Cu at 2.27 Å and 2 Bi at 2.64 Å"}, "shortest_distances_of_other_pairs_Å": {"Bi–Sc": 3.68, "Bi–Bi": 3.86, "Cu–Cu": 3.86, "Sc–Sc": 3.86}, "lowest_mixture_of_other_formulas": [{"formula": "Bi2S3", "space_group": "Pnma", "share_of_atoms": 0.556, "formation_energy_eV_per_atom": -0.427, "structure_is_from": "the Materials Project"}, {"formula": "CuScS2", "space_group": "P3m1", "share_of_atoms": 0.444, "formation_energy_eV_per_atom": -1.493, "structure_is_from": "the Materials Project"}], "energy_above_that_mixture_meV_per_atom": 21}, "notes_on_the_results": {"notes": ["Through its 5 S, Bi1 shares a face with 1 Sc, edges with 2 Bi, and corners with 2 Bi (Bi–S–Bi 130°), 4 Cu and 2 Sc. Through its 5 S, Bi2 shares edges with 2 Bi and 3 Sc, and corners with 2 Bi (Bi–S–Bi 130°), 2 Cu and 2 Sc. Through its 4 S, Cu shares edges with 2 Sc, and corners with 6 Bi and 2 Cu (Cu–S–Cu 115°). Through its 6 S, Sc shares a face with 1 Bi, edges with 3 Bi, 2 Cu and 2 Sc, and corners with 4 Bi.", "The formation energy is relative to rhombohedral Bi, fcc Cu, hcp Sc (ferromagnetic in r²SCAN, unlike the real metal; the moments lower that metal by about 40 meV per Sc atom) and orthorhombic S₈.", "No moments survive from a start with parallel spins.", "The band gap is direct, at Γ."]}, "run_times": {"relaxation_and_ground_state": ["The learned potential PET-MAD, first guess at the structure, which DFT may not use (18 atoms): 11 s on 4 vCPUs (AMD EPYC).", "r²SCAN single point, 2 runs (18 atoms): 17 s (20 k-points) and 34 s (24 k-points, spin-polarised) on 4 vCPUs (AMD EPYC).", "r²SCAN relaxation (18 atoms, 24 k-points, 9 steps): 60 s on 4 vCPUs (AMD EPYC).", "r²SCAN relaxation (18 atoms, 120 k-points, 2 steps): 17 s on 16 vCPUs (AMD EPYC).", "r²SCAN single point with band energies (18 atoms, 24 k-points, bands at 48 k-points): 21 s on 16 vCPUs (AMD EPYC).", "r²SCAN single point with band energies (18 atoms, 24 k-points, bands at 4 k-points): 22 s on 4 vCPUs (AMD EPYC).", "r²SCAN+SOC single point with band energies, 2 runs (18 atoms, 20 k-points): 38 s (with a search for the band edges over many further k-points) and 39 s (bands at 9 k-points) on 16 vCPUs (AMD EPYC).", "Together these used 40 vCPU-minutes."]}}